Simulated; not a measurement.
{"material": "amorphous SiO₂/largely crystalline HfO₂ with an oxide layer of 75% Ba and 25% Y", "family": "dipole layers between amorphous silica and largely crystalline hafnia", "design": {"dopant": "Ba", "codopant": "Y", "share": 25}, "added_cations_1e14_per_cm2": {"Ba": 5.44, "Y": 1.81}, "method": "Learned potentials made this structure. NEP89 quenched the two films, and PET-MAD relaxed them, and then, with every mass set to 25 u, melted the middle of the stack at 5000 K, held it at 3200 K for 4.5 ps, cooled it to 1400 K in 9 ps and then to 100 K, and relaxed it. r²SCAN at 500 eV (PAW, Γ point, dipole correction) then relaxed it for up to 12 steps, towards 0.12 eV/Å. Atoms tagged 0 stayed where the potentials put them, and those tagged 2 moved as one body. The undoped stacks' and crystalline oxides' values were calculated beforehand in the DFT code, with the same PAW files. A threshold shift is the vacuum step of a blank, which is the same stack with a layer of HfO₂, less this stack's.", "check_against_measurements": "This method missed its check: for six elements, differences between mean shifts were 0.32 V off, where 0.25 was allowed and predicting no change gives 0.44. That supports a large change's direction, and not its size. The other quantities are unchecked. No measured shift was compared for Ba. Measured with Y alone, in other stacks: −0.14 V for 0.1 nm of its oxide, and −0.22 V for 0.7 nm (Zheng et al., IEEE Transactions on Electron Devices, 2022).", "limits": "There is no silicon channel, gate metal or fixed charge, and the layer was put at the interface by hand. The potentials have no explicit long-range electrostatics. PET-MAD's energies favour large dipoles more than r²SCAN's do, so it probably exaggerates differences between layers. The slab's free faces can set its gap. The melt's height is fixed by an assumed volume for each oxide, which the added thickness mostly repeats.", "note": "This is one small glass. Its step scatters from glass to glass by 0.6 to 1.2 V, depending on the layer, so only the mean of many is a prediction. A state's shares are as the DFT code divides it among the atoms, and another division would give other shares.", "zero_of_the_shifts": "The blank only adds HfO₂ to HfO₂, which should shift nothing, yet its vacuum step lies 0.26 ± 0.05 V from that of the stack with no layer, for an unknown cause. So the zero of these shifts is unsure by about that much, and those from the blank were mostly more negative than the measured ones.", "threshold_shift_of_all_cells_V": {"mean": -1.22, "standard_error": 0.086, "cells": 128, "mean_from_the_stack_with_no_layer": -0.955}, "r2SCAN": {"vacuum_step_hafnia_less_silica_eV": -0.05, "slab_gap_eV": 4.166, "highest_filled_state_shares": {"O": 0.95, "Si": 0.0, "Hf": 0.04, "Ba": 0.01, "Y": 0.0}, "lowest_empty_state_shares": {"O": 0.68, "Si": 0.21, "Hf": 0.01, "Ba": 0.08, "Y": 0.02}, "threshold_shift_V": -1.63, "largest_force_left_eV_per_angstrom": 0.837, "dopants": {"Ba": {"effective_coordination_number": 5.31, "oxygen_bond_angstrom": 2.691, "share_of_its_oxygens_on_Si": 0.52, "share_of_its_oxygens_on_Hf": 0.52}, "Y": {"effective_coordination_number": 5.1, "oxygen_bond_angstrom": 2.242, "share_of_its_oxygens_on_Si": 0.91, "share_of_its_oxygens_on_Hf": 0.09}}, "Si_O_Si_bridges": 41, "oxygens_on_one_Si": 14, "O_O_bonds": 0}, "structure_from_the_learned_potentials": {"cell_angstrom": [10.5, 10.5, 30.0], "elements": "O O Si O O Si O Si Si O O O Si O O O O O O O O O O Si O O O O O Si Si O Si Si O O O O Si O O O O Si Si O Si Si Si O O Si Si O Si O O O Si O O O Si O Si O O Si O O O Si O O Hf O O O Hf O Hf O O O O O O Hf O O Hf O O O O O Hf O Hf O Hf O Hf O Hf Hf O Hf Hf Hf O Hf O O Hf O O Hf O Hf O Hf O O O O O O O O Hf Hf O Hf O O O O Hf O Hf O O O Ba O O O O Ba Ba Ba Ba Y O Y O O O O Ba", "tags": "10111001000001111011110001100110010111100010001010000010110100100001101012122121121112211211112112221122221222212121212211221221111211122221121211111111111111111", "positions_angstrom": [[6.809, 7.216, 11.722], [4.267, 9.809, 9.107], [5.069, 1.33, 14.315], [3.684, 1.425, 13.51], [4.409, 3.899, 16.946], [1.011, 0.326, 7.06], [6.202, 9.382, 7.187], [9.104, 10.459, 12.154], [4.406, 6.244, 7.528], [1.91, 1.123, 5.958], [3.037, 5.492, 7.919], [6.726, 3.792, 5.499], [10.164, 8.204, 6.947], [1.014, 6.416, 10.341], [9.812, 10.193, 13.519], [1.697, 8.596, 12.693], [10.285, 3.189, 11.101], [7.624, 4.59, 7.917], [2.521, 8.492, 10.24], [8.349, 1.513, 12.012], [6.158, 2.282, 13.561], [2.723, 0.549, 10.865], [8.337, 10.475, 8.177], [10.288, 6.881, 9.488], [7.386, 8.302, 9.226], [2.179, 4.173, 9.793], [8.014, 9.462, 11.498], [5.408, 3.419, 7.781], [9.9, 5.67, 8.483], [2.869, 8.014, 11.759], [6.885, 6.877, 13.357], [10.489, 1.35, 7.765], [3.357, 1.663, 6.485], [1.997, 5.325, 10.967], [8.288, 2.269, 6.845], [1.32, 4.742, 12.353], [3.115, 6.365, 11.608], [8.298, 7.134, 14.037], [7.822, 8.008, 10.762], [9.252, 4.658, 5.995], [2.946, 2.609, 7.766], [0.332, 9.541, 6.334], [5.785, 7.706, 14.235], [2.288, 4.052, 8.094], [7.985, 3.82, 6.527], [8.599, 2.178, 9.481], [9.454, 1.883, 10.801], [4.647, 9.438, 7.566], [2.702, 9.993, 9.676], [0.233, 6.815, 6.312], [1.908, 10.267, 8.284], [6.268, 4.406, 8.77], [8.918, 1.454, 8.084], [4.84, 5.424, 6.163], [0.137, 3.637, 12.656], [10.433, 8.205, 8.561], [9.25, 4.193, 13.272], [6.429, 3.852, 10.277], [7.622, 9.087, 7.84], [9.19, 7.167, 10.655], [4.16, 0.255, 6.713], [5.475, 5.844, 8.737], [5.576, 2.778, 16.89], [4.175, 7.852, 7.319], [10.364, 5.351, 6.95], [8.543, 8.26, 6.788], [1.026, 4.237, 7.093], [4.715, 8.899, 14.012], [6.448, 5.335, 13.529], [4.233, 2.712, 5.569], [10.196, 0.432, 10.959], [5.255, 3.833, 6.184], [9.95, 0.45, 17.105], [6.657, 0.695, 24.441], [6.779, 2.644, 20.345], [6.66, 4.194, 24.451], [1.406, 0.693, 24.441], [5.655, 2.28, 18.534], [2.701, 9.435, 24.072], [7.865, 6.773, 18.512], [6.732, 6.1, 20.187], [9.427, 2.443, 22.682], [5.761, 0.77, 20.755], [8.415, 2.121, 19.342], [2.706, 10.034, 18.271], [9.099, 7.695, 24.493], [6.705, 5.941, 22.489], [4.078, 4.332, 19.015], [5.467, 4.151, 20.754], [6.702, 9.444, 22.484], [1.59, 5.942, 20.267], [0.322, 0.683, 20.806], [2.696, 7.666, 20.06], [5.484, 7.667, 20.859], [6.706, 2.451, 22.487], [10.394, 5.974, 19.093], [9.642, 4.018, 18.977], [1.454, 5.939, 22.489], [2.704, 2.438, 24.075], [6.658, 7.696, 24.442], [6.607, 9.277, 20.373], [7.914, 4.404, 20.063], [7.953, 9.441, 24.067], [4.174, 9.437, 22.682], [0.04, 0.692, 22.967], [7.954, 2.441, 24.071], [0.317, 9.275, 18.877], [7.954, 5.942, 24.074], [2.703, 5.936, 24.076], [0.039, 7.692, 22.968], [3.847, 7.689, 24.499], [4.211, 0.655, 19.122], [3.852, 4.187, 24.501], [8.298, 9.724, 19.36], [5.288, 7.689, 22.971], [0.303, 7.737, 20.911], [4.176, 5.939, 22.688], [9.709, 0.644, 19.055], [1.406, 7.688, 24.444], [0.043, 4.192, 22.972], [0.493, 2.41, 18.82], [1.739, 9.343, 20.359], [9.098, 0.689, 24.492], [9.425, 9.443, 22.676], [5.408, 5.807, 18.704], [3.846, 0.684, 24.494], [1.456, 2.448, 22.488], [0.901, 8.089, 16.283], [9.71, 4.046, 17.018], [2.946, 0.572, 20.669], [1.176, 9.861, 16.856], [5.293, 4.191, 22.975], [1.599, 0.637, 15.434], [1.756, 2.464, 20.423], [0.289, 4.067, 20.804], [4.179, 2.441, 22.688], [1.452, 9.44, 22.485], [9.102, 4.19, 24.495], [5.288, 0.689, 22.969], [2.551, 5.453, 18.464], [9.358, 7.775, 19.392], [1.409, 4.191, 24.45], [8.013, 7.667, 20.837], [9.426, 5.942, 22.685], [0.254, 7.119, 14.1], [4.233, 8.739, 12.392], [3.592, 8.885, 15.11], [3.119, 2.416, 18.831], [4.994, 1.543, 15.95], [1.823, 3.062, 16.468], [5.251, 0.754, 11.267], [7.621, 5.631, 16.247], [8.938, 1.884, 15.24], [1.734, 0.4, 13.288], [0.68, 2.424, 13.539], [7.188, 3.793, 12.38], [2.8, 4.239, 20.665], [5.381, 9.555, 18.802], [7.016, 3.195, 16.411], [5.623, 10.297, 13.978], [3.866, 7.647, 17.522]]}, "structure_after_r2SCAN": {"cell_angstrom": [10.5, 10.5, 30.0], "elements": "O O Si O O Si O Si Si O O O Si O O O O O O O O O O Si O O O O O Si Si O Si Si O O O O Si O O O O Si Si O Si Si Si O O Si Si O Si O O O Si O O O Si O Si O O Si O O O Si O O Hf O O O Hf O Hf O O O O O O Hf O O Hf O O O O O Hf O Hf O Hf O Hf O Hf Hf O Hf Hf Hf O Hf O O Hf O O Hf O Hf O Hf O O O O O O O O Hf Hf O Hf O O O O Hf O Hf O O O Ba O O O O Ba Ba Ba Ba Y O Y O O O O Ba", "tags": "10111001000001111011110001100110010111100010001010000010110100100001101012122121121112211211112112221122221222212121212211221221111211122221121211111111111111111", "positions_angstrom": [[6.799, 7.105, 11.642], [4.267, 9.809, 9.107], [5.194, 1.19, 13.875], [3.737, 1.504, 13.25], [4.707, 3.508, 16.548], [1.011, 0.326, 7.06], [6.202, 9.382, 7.187], [9.258, 10.321, 12.001], [4.406, 6.244, 7.528], [1.91, 1.123, 5.958], [3.037, 5.492, 7.919], [6.726, 3.792, 5.499], [10.164, 8.204, 6.947], [0.958, 6.252, 10.352], [10.108, 9.939, 13.255], [1.801, 8.282, 12.41], [10.442, 3.068, 11.019], [7.624, 4.59, 7.917], [2.509, 8.267, 9.936], [8.62, 1.429, 12.051], [6.174, 2.254, 13.132], [2.55, 0.327, 10.858], [8.337, 10.475, 8.177], [10.288, 6.881, 9.488], [7.386, 8.302, 9.226], [2.238, 4.032, 9.761], [8.047, 9.391, 11.511], [5.408, 3.419, 7.781], [9.9, 5.67, 8.483], [2.963, 7.797, 11.441], [6.78, 6.813, 13.292], [10.489, 1.35, 7.765], [3.357, 1.663, 6.485], [2.038, 5.206, 10.899], [8.288, 2.269, 6.845], [1.481, 4.609, 12.312], [3.272, 6.171, 11.304], [8.143, 7.146, 14.016], [7.801, 7.988, 10.757], [9.252, 4.658, 5.995], [2.946, 2.609, 7.766], [0.332, 9.541, 6.334], [5.552, 7.646, 13.991], [2.288, 4.052, 8.094], [7.985, 3.82, 6.527], [8.599, 2.178, 9.481], [9.562, 1.789, 10.722], [4.647, 9.438, 7.566], [2.682, 9.837, 9.63], [0.233, 6.815, 6.312], [1.908, 10.267, 8.284], [6.268, 4.406, 8.77], [8.918, 1.454, 8.084], [4.84, 5.424, 6.163], [0.301, 3.487, 12.592], [10.433, 8.205, 8.561], [9.442, 4.163, 13.168], [6.392, 3.821, 10.257], [7.622, 9.087, 7.84], [9.194, 7.158, 10.647], [4.16, 0.255, 6.713], [5.475, 5.844, 8.737], [5.856, 2.377, 16.484], [4.175, 7.852, 7.319], [10.364, 5.351, 6.95], [8.543, 8.26, 6.788], [1.026, 4.237, 7.093], [4.725, 8.929, 13.455], [6.458, 5.24, 13.457], [4.233, 2.712, 5.569], [10.171, 0.281, 10.659], [5.255, 3.833, 6.184], [9.986, -0.247, 16.771], [6.932, 0.205, 24.01], [7.03, 2.171, 19.919], [6.935, 3.704, 24.02], [1.681, 0.203, 24.011], [5.945, 1.828, 18.095], [2.976, 8.945, 23.642], [8.068, 6.413, 18.136], [6.985, 5.634, 19.784], [9.702, 1.952, 22.251], [6.013, 0.29, 20.317], [8.666, 1.652, 18.927], [2.988, 9.555, 17.865], [9.373, 7.204, 24.063], [6.98, 5.451, 22.058], [4.341, 3.886, 18.618], [5.726, 3.675, 20.329], [6.977, 8.954, 22.053], [1.84, 5.476, 19.833], [0.616, 0.19, 20.394], [2.975, 7.185, 19.621], [5.736, 7.19, 20.43], [6.981, 1.961, 22.056], [10.617, 5.502, 18.7], [9.904, 3.514, 18.595], [1.729, 5.449, 22.058], [2.979, 1.948, 23.644], [6.933, 7.206, 24.012], [6.842, 8.8, 19.949], [8.147, 3.934, 19.59], [8.228, 8.951, 23.637], [4.449, 8.947, 22.251], [0.315, 0.202, 22.537], [8.229, 1.95, 23.641], [0.604, 8.796, 18.491], [8.229, 5.451, 23.644], [2.977, 5.446, 23.646], [0.314, 7.201, 22.538], [4.122, 7.198, 24.068], [4.484, 0.196, 18.683], [4.127, 3.697, 24.07], [8.569, 9.245, 19.064], [5.563, 7.199, 22.541], [0.598, 7.252, 20.492], [4.451, 5.449, 22.258], [9.941, 0.158, 18.686], [1.68, 7.198, 24.014], [0.318, 3.702, 22.541], [0.748, 1.881, 18.375], [2.034, 8.869, 19.955], [9.373, 0.199, 24.062], [9.7, 8.953, 22.245], [5.65, 5.376, 18.295], [4.121, 0.193, 24.064], [1.731, 1.958, 22.057], [1.323, 7.743, 15.769], [9.984, 3.622, 16.65], [3.235, 0.104, 20.244], [1.384, 9.46, 16.542], [5.568, 3.701, 22.545], [1.595, 0.501, 15.337], [2.023, 1.971, 19.982], [0.557, 3.567, 20.366], [4.454, 1.951, 22.257], [1.727, 8.949, 22.054], [9.377, 3.7, 24.064], [5.563, 0.199, 22.538], [2.797, 4.992, 18.032], [9.606, 7.319, 19.039], [1.684, 3.701, 24.019], [8.284, 7.158, 20.484], [9.701, 5.451, 22.254], [0.106, 7.036, 13.696], [4.328, 8.576, 11.892], [3.49, 9.288, 14.352], [3.404, 1.962, 18.41], [5.266, 1.177, 15.521], [2.131, 2.888, 15.985], [4.688, 1.733, 10.773], [7.958, 5.222, 15.946], [9.299, 1.447, 15.074], [1.996, 0.019, 13.269], [0.837, 2.255, 13.424], [7.376, 3.767, 12.314], [3.05, 3.771, 20.239], [5.653, 9.09, 18.355], [7.279, 2.811, 15.973], [5.73, 10.227, 13.347], [4.127, 7.197, 17.133]]}, "run_times": ["melt and quench of 2 cells with the learned potential PET-MAD, 64 runs (161 atoms): 1,936 to 6,638 s each on 4 vCPUs (AMD EPYC, Intel Xeon).", "r²SCAN relaxation, 128 runs (161 atoms): 107 to 960 s each on 16 vCPUs (AMD EPYC, Intel Xeon).", "HSE06 single point, 4 runs (161 atoms): 423 to 945 s each on 16 vCPUs (AMD EPYC, Intel Xeon)."]}